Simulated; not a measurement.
{"formula": "GeOF2", "space_group": "Pnna", "property": "Seebeck coefficient against doping and temperature", "of": {"carriers": "electrons"}, "method": {"name": "Boltzmann equation at a constant relaxation time, on r²SCAN's bands with spin–orbit coupling and without rVV10", "program": "The DFT code and BoltzTraP2 26.3.1", "known_error": "In our only tests with gaps over 1 eV in r²SCAN, on three oxides and TiCoSb, whose gaps reach 2.2 eV, it fell short of all 14 measured coefficients, typically by a third. Our checks add no k-points between the lines that a note describes, so a value can occasionally be off by several times what they show, above all where many bands cross near an edge, as in a supercell."}, "notes": ["Each mass is that of one parabolic band with as many electrons and the same conductivity or Seebeck coefficient.", "The values without an axis are for grains of all orientations side by side.", "While one sign of carrier conducts, the coefficient depends on how the relaxation time changes with energy, and not on its length. The second set of values has scattering in proportion to the density of states, which in doped crystals missed measurements by more, nearly always falling short, and sometimes had the wrong sign.", "The highest power factor is sought among the dopings of 10¹⁷ to 10²¹ per cm³ that give the coefficient the carriers' own sign, and leave the Fermi level within 0.5 eV of the gap.", "Doping only moves the Fermi level in the static crystal's bands, which is crude at 10²¹ per cm³. Phonon drag and polarons are left out, and whether the crystal can be so doped or so heated isn't calculated.", "The remaining notes are on the crystal's structure and ground state.", "The gap of a halide in r²SCAN+rVV10 is typically 25 to 35% too narrow, by our tests."], "caution": "The crystal's structure or ground state is in some doubt; see the notes after the results.", "structure": {"cell": {"a": 4.256, "b": 4.55, "c": 11.732}, "sites": [["Ge", "4c", 0.25, 0, 0.1655], ["O", "4d", 0.0433, 0.25, 0.25], ["F", "8e", -0.0048, 0.6994, 0.4148]], "relaxed_in": "r²SCAN+rVV10", "starting_structure": "a calculated one from the Alexandria database"}, "values": {"net_doping_per_cm3": [1e+18, 1e+19, 1e+20, 1e+21], "seebeck_coefficient_microvolt_per_K": {"300 K": [-432, -240, -84, null], "600 K": [-523, -327, -147, null], "900 K": [-577, -380, -192, -57]}, "seebeck_coefficient_with_scattering_by_density_of_states_microvolt_per_K": {"300 K": [-387, -197, -56, null], "600 K": [-475, -280, -107, null], "900 K": [-526, -330, -146, -22]}, "seebeck_coefficient_by_axis_microvolt_per_K": {"a": {"300 K": [-432, -240, -84, null], "600 K": [-523, -326, -146, null], "900 K": [-577, -379, -192, -60]}, "b": {"300 K": [-433, -240, -84, null], "600 K": [-524, -328, -148, null], "900 K": [-579, -381, -194, -63]}, "c": {"300 K": [-432, -239, -84, null], "600 K": [-522, -326, -146, null], "900 K": [-575, -378, -190, null]}}, "conductivity_over_relaxation_time_1e18_per_ohm_m_s": {"300 K": [0.044, 0.44, 4.3, null], "600 K": [0.043, 0.43, 4.2, null], "900 K": [0.042, 0.42, 4.1, 34]}, "conductivity_over_relaxation_time_by_axis_1e18_per_ohm_m_s": {"a": {"300 K": [0.044, 0.43, 4.2, null], "600 K": [0.042, 0.42, 4.1, null], "900 K": [0.041, 0.41, 4.0, 33]}, "b": {"300 K": [0.048, 0.48, 4.6, null], "600 K": [0.047, 0.47, 4.6, null], "900 K": [0.045, 0.45, 4.4, 39]}, "c": {"300 K": [0.042, 0.42, 4.0, null], "600 K": [0.04, 0.4, 3.9, null], "900 K": [0.039, 0.39, 3.8, null]}}, "fermi_level_above_the_conduction_band_bottom_eV": {"300 K": [-0.07, 0.0, 0.12, null], "600 K": [-0.18, -0.06, 0.1, null], "900 K": [-0.33, -0.14, 0.07, 0.5]}, "conductivity_mass_in_electron_masses": {"300 K": [0.63, 0.64, 0.66, null], "600 K": [0.65, 0.66, 0.67, null], "900 K": [0.68, 0.68, 0.69, 0.84]}, "seebeck_mass_in_electron_masses": {"300 K": [0.62, 0.62, 0.63, null], "600 K": [0.63, 0.63, 0.64, null], "900 K": [0.64, 0.64, 0.64, 0.65]}, "highest_power_factor_over_relaxation_time_1e10_W_per_m_K2_s": {"300 K": 3.3, "600 K": 9.1, "900 K": 16}, "doping_at_that_power_factor_per_cm3": {"300 K": 4e+19, "600 K": 1e+20, "900 K": 2e+20}, "seebeck_coefficient_at_that_power_factor_microvolt_per_K": {"300 K": -134, "600 K": -132, "900 K": -138}, "gap_of_these_bands_eV": 4.87}, "ground_state": {"method": "r²SCAN+rVV10", "program": "dft", "energy_above_hull_meV_per_atom": 91, "magnetic_order": "none"}, "notes_on_the_results": {"notes": ["The bands have a gap of 4.87 eV, against a gap of 4.87 eV without spin–orbit coupling.", "Within 0.3 eV of their bottom, the conduction bands have minima at Γ (one valley).", "The sums count the calculated bands' states within 1.2 eV of the band edges, with BoltzTraP2's limit on the Fermi function's argument (fd._FD_XMAX) set to 60. For the second set, our script finds the mean squared velocity at each energy in bins of 0.005 meV, on up to eight randomly shifted k-meshes.", "BoltzTraP2 interpolated the bands from 558 k-points that symmetry leaves distinct, and misses further points near the edges by about 1 meV. The crystal's lattice planes lie up to 11.7 Å apart, so each k-point near a band edge was put on a line of 16 across the zone, at right angles to those planes. As a check, the sums were repeated with lines of half as many, and with a Fourier series that is smoother from one line to the next, each time with other random shifts. That changes the given tables of Seebeck coefficients and conductivities by 2% or less, with a coefficient's size taken as at least 86 μV/K and at most 500. Any that it changes by over 5%, or doesn't give, is null, as is an axis's coefficient wherever its conductivity is. So is any mass or power factor that rests on one, or itself changes by over 10%, or whose best doping isn't settled.", "A Seebeck coefficient is also null where the Fermi level would lie over 0.5 eV beyond the gap, which wasn't calculated.", "The remaining notes are on the crystal's structure and ground state.", "Another structure of this formula, one from our own calculations in space group P2_1/c, whose strongest bonds, judged by their lengths, form layers, lies 82 meV per atom below the crystal."]}, "run_times": {"this_property": ["r²SCAN single point, 2 runs (16 atoms): 8 s (36 k-points) and 16 s (160 k-points) on 4 vCPUs (AMD EPYC).", "r²SCAN single point with band energies (16 atoms, 36 k-points, bands at 84 k-points): 9 s on 16 vCPUs (AMD EPYC).", "r²SCAN single point with band energies (16 atoms, 36 k-points, bands at 4 k-points): 8 s on 4 vCPUs (AMD EPYC).", "r²SCAN+SOC single point with band energies, 3 runs (16 atoms, 36 k-points): from 10 s (bands at 13 k-points) to 25 s (bands at 90 k-points) on 16 vCPUs, summing to 51 s.", "r²SCAN+SOC single point with band energies, 2 runs (16 atoms, 36 k-points, bands at 222 k-points): 79 s to 1.7 min each on 16 vCPUs (Intel Xeon).", "BoltzTraP2, band interpolation and Boltzmann transport, 3 runs (16 atoms, 10 bands): from 13 s (306 irreducible k-points) to 18 s (558 irreducible k-points) on 4 vCPUs (AMD EPYC), summing to 46 s.", "BoltzTraP2, band interpolation and search for valleys (16 atoms, 10 bands, 120 irreducible k-points): 3 s on 4 vCPUs (AMD EPYC).", "Together these used 70 vCPU-minutes."]}}